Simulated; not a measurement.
{"material": "amorphous Ti₁O₁.₇₁N₀.₁₉ on InAs", "family": "amorphous insulators on silicon, germanium and other cubic channels", "design": {"channel": "InAs", "host": "Ti", "guest": null, "share": 0.4, "nitrogen": 0.1}, "what": "one periodic stack of amorphous Ti₁O₁.₇₁N₀.₁₉ and InAs(001), with two interfaces", "formula": "In48Ti55As40N12O104", "method": "A stack is periodic, with two abrupt interfaces on InAs(001), and has no native oxide, interlayer, hydrogen or fixed charge. Both of the channel's faces end in In. The insulator has just enough extra anions to take the electrons of the faces' cut bonds. The insulator was melted and quenched between the faces by the learned potential PET-MAD, with every mass set to 25 u, under restraints that keep the channel whole, its back bonds free of anions, the anions apart and the film unpolarised. Then r²SCAN relaxed it for up to about eight steps at one k-point, with the channel's inner planes held, and lined up the two sides by the potentials at their atoms. The insulator's edges are medians over 6 cells of the glass alone, which PET-MAD quenched and r²SCAN relaxed. They are from PBE0 with 1/ε∞ of exact exchange, in one snapshot of PET-MAD's zero-point and 300 K vibrations. The channel's edges are HSE06's at r²SCAN's lattice, with the valence edge raised as spin–orbit coupling raises r²SCAN's. The code is our DFT code, but for the channel's lattice and spin–orbit shift and the glass's ε∞, which are VASP's.", "check_against_measurements": {"summary": "This method failed its check, against internal photoemission from one group on 12 channels and photoemission from seven groups on silicon. Between channels, a change in the insulator's conduction edge over the channel's valence edge was 0.68 eV off (root mean square), where 0.5 was allowed and predicting no change gives 0.70. A change of insulator was 0.69 eV off for electrons, against 0.64, and 0.87 for holes, against 0.92. Without silica, both were about twice as far off as predicting no change. Against internal photoemission, the conduction edges of insulators other than silica lay 0.5 eV too low on silicon, on average, and 0.5 eV too high on germanium. Barriers for holes were 0.7 eV too high on average, and Al₂O₃'s and HfO₂'s on silicon 0.9 to 2.3 eV too high. Nine of the alloy channels weren't compared, SiGe among them. The channel's gap, which the barrier for electrons subtracts, is unchecked, as are the density, the permittivity and the bonds.", "properties": {}}, "caveats": ["The potential feels no long-range field, and it sets where the ions near the interface end up, and so the interface's dipole. Melting eight pairs again in r²SCAN moved their mean barriers by up to 0.7 eV, and the standard errors leave that out.", "A stack has a gap if r²SCAN gives it over 0.3 eV at its one k-point. The others are averaged in, and the mean is unsound if they are the majority.", "By our own rule, a cell is partly crystallised if its cations' strongest Bragg peak is over half a perfect crystal's. Glassy ones have 0.15 to 0.4 of it, and some lie between.", "The hybrid's gaps of these glasses can miss those of real films by about 2 eV either way. Silica's is 9.9 eV against a measured 8.9 (Afanas'ev and Stesmans, 2000)."], "this_stack": {"electron_barrier_ev": 1.739, "hole_barrier_ev": 1.937, "r2scan_gap_at_one_k_point_ev": 1.263}, "mean_of_all_stacks": {"electron_barrier_ev": 1.742, "hole_barrier_ev": 1.933, "percent_with_a_gap": 100.0}, "partly_crystallised": false, "strongest_bragg_peak_of_the_cations": 0.213, "mean_atom_of_the_channel_faces": {"bonds_to_insulator_anions": 2.438, "bonds_to_insulator_cations": 0.562, "bonds_along_the_face": 0.0, "share_with_under_four_bonds": 0.0}, "largest_force_left_ev_angstrom": 0.079, "quench_ps": 14.4, "structure_from_learned_potential": {"lattice_angstrom": [[12.219, 0.0, 0.0], [0.0, 12.219, 0.0], [0.0, 0.0, 31.853]], "sites_fractional": [["In", 0.0312, 0.012, 0.4877], ["In", 0.2533, 0.2095, 0.4893], ["In", 0.0434, 0.5002, 0.4762], ["In", 0.2441, 0.7672, 0.4923], ["In", 0.4969, 0.9921, 0.4809], ["In", 0.794, 0.291, 0.4741], ["In", 0.5031, 0.5386, 0.4824], ["In", 0.7454, 0.7268, 0.4701], ["As", 0.1528, 0.3635, 0.4287], ["As", 0.381, 0.121, 0.4314], ["As", 0.1282, 0.878, 0.4331], ["As", 0.3661, 0.6458, 0.4347], ["As", 0.6259, 0.392, 0.436], ["As", 0.8873, 0.1253, 0.435], ["As", 0.6303, 0.8783, 0.432], ["As", 0.8912, 0.6139, 0.4311], ["In", 0.0067, 0.2537, 0.3844], ["In", 0.25, 0.0001, 0.3832], ["In", 0.0035, 0.7547, 0.3838], ["In", 0.2576, 0.5065, 0.3836], ["In", 0.5055, 0.2577, 0.3854], ["In", 0.757, 0.0078, 0.3847], ["In", 0.5001, 0.7541, 0.384], ["In", 0.7516, 0.5019, 0.3828], ["As", 0.125, 0.125, 0.3357], ["As", 0.375, 0.375, 0.3357], ["As", 0.125, 0.625, 0.3357], ["As", 0.375, 0.875, 0.3357], ["As", 0.625, 0.125, 0.3357], ["As", 0.875, 0.375, 0.3357], ["As", 0.625, 0.625, 0.3357], ["As", 0.875, 0.875, 0.3357], ["In", 0.0, 0.0, 0.2877], ["In", 0.25, 0.25, 0.2877], ["In", 0.0, 0.5, 0.2877], ["In", 0.25, 0.75, 0.2877], ["In", 0.5, 0.0, 0.2877], ["In", 0.75, 0.25, 0.2877], ["In", 0.5, 0.5, 0.2877], ["In", 0.75, 0.75, 0.2877], ["As", 0.125, 0.375, 0.2398], ["As", 0.375, 0.125, 0.2398], ["As", 0.125, 0.875, 0.2398], ["As", 0.375, 0.625, 0.2398], ["As", 0.625, 0.375, 0.2398], ["As", 0.875, 0.125, 0.2398], ["As", 0.625, 0.875, 0.2398], ["As", 0.875, 0.625, 0.2398], ["In", 0.0, 0.25, 0.1918], ["In", 0.25, 0.0, 0.1918], ["In", 0.0, 0.75, 0.1918], ["In", 0.25, 0.5, 0.1918], ["In", 0.5, 0.25, 0.1918], ["In", 0.75, 0.0, 0.1918], ["In", 0.5, 0.75, 0.1918], ["In", 0.75, 0.5, 0.1918], ["As", 0.125, 0.125, 0.1439], ["As", 0.375, 0.375, 0.1439], ["As", 0.125, 0.625, 0.1439], ["As", 0.375, 0.875, 0.1439], ["As", 0.625, 0.125, 0.1439], ["As", 0.875, 0.375, 0.1439], ["As", 0.625, 0.625, 0.1439], ["As", 0.875, 0.875, 0.1439], ["In", 0.9919, 0.0066, 0.0938], ["In", 0.2523, 0.2459, 0.0962], ["In", 0.9946, 0.5039, 0.0995], ["In", 0.2465, 0.754, 0.0961], ["In", 0.497, 0.0032, 0.0959], ["In", 0.7486, 0.2498, 0.0942], ["In", 0.5004, 0.4997, 0.0957], ["In", 0.7464, 0.7524, 0.0965], ["As", 0.1055, 0.3629, 0.0548], ["As", 0.3839, 0.1374, 0.0439], ["As", 0.1228, 0.8806, 0.0468], ["As", 0.3756, 0.6293, 0.0505], ["As", 0.6159, 0.3701, 0.0453], ["As", 0.8714, 0.1321, 0.0424], ["As", 0.6086, 0.864, 0.0495], ["As", 0.8792, 0.6292, 0.0504], ["In", 0.9911, 0.2831, 0.9912], ["In", 0.284, 0.9814, 0.0042], ["In", 0.0084, 0.7456, 0.9987], ["In", 0.2302, 0.5002, 0.0179], ["In", 0.518, 0.2376, 0.9853], ["In", 0.7218, 0.0061, 0.0065], ["In", 0.4796, 0.7543, 0.9944], ["In", 0.7615, 0.4917, 0.007], ["O", 0.1274, 0.9073, 0.7906], ["O", 0.8673, 0.1319, 0.8322], ["O", 0.3727, 0.5292, 0.5291], ["O", 0.3018, 0.3489, 0.7945], ["O", 0.3543, 0.6305, 0.6456], ["O", 0.5272, 0.1, 0.5318], ["O", 0.0801, 0.7714, 0.602], ["O", 0.2598, 0.7422, 0.7533], ["O", 0.7415, 0.6811, 0.8843], ["Ti", 0.7988, 0.9179, 0.5571], ["Ti", 0.6162, 0.1692, 0.6547], ["O", 0.2153, 0.0063, 0.9408], ["O", 0.0497, 0.2664, 0.8118], ["O", 0.7176, 0.4097, 0.7295], ["Ti", 0.5429, 0.8053, 0.8451], ["Ti", 0.3014, 0.4217, 0.5584], ["N", 0.0769, 0.7059, 0.8048], ["O", 0.1317, 0.6558, 0.6835], ["Ti", 0.0718, 0.9182, 0.5762], ["Ti", 0.6411, 0.1243, 0.7594], ["Ti", 0.2264, 0.0802, 0.7541], ["O", 0.0441, 0.6014, 0.9048], ["Ti", 0.6941, 0.4532, 0.6769], ["O", 0.8475, 0.4044, 0.8016], ["O", 0.145, 0.803, 0.9339], ["Ti", 0.3763, 0.6212, 0.5856], ["Ti", 0.876, 0.6106, 0.9084], ["Ti", 0.6554, 0.7058, 0.5622], ["N", 0.9844, 0.5535, 0.7392], ["O", 0.9795, 0.5836, 0.5778], ["O", 0.0917, 0.4766, 0.8269], ["Ti", 0.4955, 0.8408, 0.7431], ["Ti", 0.2795, 0.8643, 0.9217], ["O", 0.6422, 0.858, 0.5789], ["Ti", 0.9943, 0.823, 0.7747], ["Ti", 0.2817, 0.679, 0.7002], ["Ti", 0.7636, 0.6767, 0.8207], ["Ti", 0.1064, 0.4982, 0.7046], ["O", 0.7456, 0.6088, 0.6983], ["Ti", 0.3069, 0.378, 0.9207], ["O", 0.501, 0.183, 0.7601], ["O", 0.2742, 0.7174, 0.5608], ["O", 0.5531, 0.6423, 0.955], ["Ti", 0.3132, 0.2379, 0.6712], ["Ti", 0.5581, 0.8969, 0.6259], ["Ti", 0.5379, 0.3448, 0.8951], ["O", 0.8263, 0.4534, 0.6413], ["Ti", 0.7759, 0.3853, 0.9222], ["O", 0.1445, 0.4029, 0.5214], ["O", 0.8641, 0.7118, 0.7747], ["O", 0.6892, 0.0438, 0.8064], ["O", 0.6237, 0.022, 0.6371], ["O", 0.2581, 0.3795, 0.6528], ["O", 0.8597, 0.8928, 0.8716], ["O", 0.4796, 0.1659, 0.6766], ["O", 0.7798, 0.1745, 0.6022], ["Ti", 0.2203, 0.7603, 0.806], ["O", 0.9475, 0.9248, 0.5367], ["Ti", 0.1703, 0.3449, 0.8223], ["Ti", 0.4344, 0.064, 0.72], ["Ti", 0.8559, 0.8664, 0.9277], ["O", 0.3453, 0.1926, 0.6165], ["Ti", 0.9016, 0.2632, 0.8002], ["Ti", 0.0672, 0.0383, 0.9309], ["N", 0.3979, 0.4567, 0.6035], ["N", 0.0419, 0.0775, 0.5906], ["N", 0.3744, 0.8698, 0.967], ["Ti", 0.1685, 0.6536, 0.931], ["O", 0.0806, 0.4006, 0.9512], ["O", 0.3185, 0.7067, 0.9148], ["Ti", 0.6341, 0.5982, 0.9119], ["O", 0.445, 0.7115, 0.7132], ["O", 0.6295, 0.6368, 0.5083], ["O", 0.9894, 0.7924, 0.7195], ["Ti", 0.4245, 0.1842, 0.5645], ["O", 0.9284, 0.6843, 0.6582], ["O", 0.1423, 0.6258, 0.9856], ["O", 0.2701, 0.5321, 0.711], ["Ti", 0.168, 0.9881, 0.8369], ["O", 0.6028, 0.7669, 0.6521], ["O", 0.1017, 0.3514, 0.7229], ["O", 0.4203, 0.2732, 0.9279], ["O", 0.6247, 0.7759, 0.7376], ["N", 0.7596, 0.5388, 0.9424], ["O", 0.9123, 0.2295, 0.7467], ["O", 0.312, 0.193, 0.7336], ["N", 0.1507, 0.2072, 0.6547], ["Ti", 0.1879, 0.1314, 0.6011], ["Ti", 0.7024, 0.184, 0.8498], ["O", 0.2223, 0.1082, 0.8111], ["Ti", 0.0682, 0.4463, 0.9003], ["O", 0.9338, 0.3659, 0.503], ["O", 0.7769, 0.7793, 0.531], ["O", 0.0922, 0.0963, 0.7309], ["Ti", 0.8197, 0.99, 0.8298], ["O", 0.6281, 0.3217, 0.9414], ["Ti", 0.3876, 0.4799, 0.6607], ["O", 0.7778, 0.2854, 0.8779], ["O", 0.2271, 0.8245, 0.6724], ["O", 0.0462, 0.1699, 0.9494], ["O", 0.6337, 0.4618, 0.8837], ["Ti", 0.1224, 0.6403, 0.5672], ["O", 0.2967, 0.6446, 0.8321], ["O", 0.0649, 0.0264, 0.8733], ["Ti", 0.8888, 0.6572, 0.7178], ["O", 0.688, 0.3132, 0.6541], ["O", 0.8429, 0.9542, 0.6096], ["O", 0.217, 0.9704, 0.6077], ["O", 0.5287, 0.9073, 0.8862], ["O", 0.6793, 0.8048, 0.8238], ["O", 0.6902, 0.5649, 0.8006], ["O", 0.2012, 0.5257, 0.586], ["O", 0.5367, 0.3948, 0.7809], ["Ti", 0.0416, 0.3043, 0.5377], ["O", 0.0229, 0.9327, 0.6541], ["O", 0.703, 0.2671, 0.5277], ["N", 0.1645, 0.9076, 0.5315], ["N", 0.3001, 0.0958, 0.5462], ["O", 0.4176, 0.4527, 0.8884], ["Ti", 0.9954, 0.5759, 0.8017], ["N", 0.9287, 0.1984, 0.6631], ["O", 0.2338, 0.524, 0.9066], ["O", 0.1772, 0.283, 0.579], ["O", 0.4582, 0.8229, 0.7989], ["O", 0.5556, 0.5234, 0.6744], ["O", 0.8937, 0.611, 0.8439], ["O", 0.7089, 0.0625, 0.8856], ["Ti", 0.3178, 0.9318, 0.6533], ["Ti", 0.5952, 0.6758, 0.6943], ["Ti", 0.88, 0.584, 0.6181], ["O", 0.3719, 0.2993, 0.5313], ["O", 0.6886, 0.1422, 0.707], ["O", 0.5099, 0.6665, 0.8694], ["O", 0.4112, 0.3574, 0.7018], ["Ti", 0.3679, 0.603, 0.8772], ["Ti", 0.6696, 0.1552, 0.5578], ["O", 0.4152, 0.9158, 0.6036], ["Ti", 0.8488, 0.2876, 0.6282], ["O", 0.453, 0.9187, 0.6838], ["O", 0.9585, 0.9544, 0.954], ["Ti", 0.0296, 0.2209, 0.7102], ["O", 0.086, 0.1763, 0.5074], ["N", 0.9046, 0.7271, 0.9455], ["O", 0.5546, 0.9919, 0.7441], ["O", 0.3113, 0.4077, 0.974], ["O", 0.0475, 0.4649, 0.6548], ["O", 0.839, 0.3477, 0.9733], ["Ti", 0.1188, 0.3432, 0.6293], ["O", 0.5625, 0.2365, 0.8585], ["O", 0.5105, 0.6742, 0.5776], ["O", 0.3855, 0.8849, 0.5097], ["O", 0.1874, 0.3333, 0.8804], ["O", 0.7498, 0.6316, 0.5954], ["Ti", 0.3069, 0.9458, 0.5543], ["O", 0.709, 0.2484, 0.7929], ["O", 0.2577, 0.8774, 0.8573], ["O", 0.1133, 0.6403, 0.5098], ["O", 0.5883, 0.0858, 0.9677], ["Ti", 0.6203, 0.9912, 0.922], ["Ti", 0.6963, 0.4131, 0.7843], ["Ti", 0.4232, 0.3213, 0.7595], ["N", 0.7185, 0.9056, 0.9505], ["O", 0.3371, 0.9791, 0.7525], ["Ti", 0.0656, 0.7873, 0.662], ["O", 0.9146, 0.4437, 0.8988], ["O", 0.9735, 0.325, 0.592], ["O", 0.5584, 0.2053, 0.5972], ["Ti", 0.9413, 0.0521, 0.6329], ["O", 0.8996, 0.9309, 0.788], ["O", 0.2964, 0.0594, 0.6797], ["O", 0.7397, 0.0336, 0.5325]]}, "structure_after_r2scan": {"lattice_angstrom": [[12.219, 0.0, 0.0], [0.0, 12.219, 0.0], [0.0, 0.0, 31.853]], "sites_fractional": [["In", 0.0338, 0.0116, 0.4884], ["In", 0.254, 0.2113, 0.4868], ["In", 0.0446, 0.4981, 0.4769], ["In", 0.2463, 0.7669, 0.4898], ["In", 0.499, 0.9896, 0.4795], ["In", 0.7964, 0.2914, 0.4738], ["In", 0.5049, 0.536, 0.4829], ["In", 0.7458, 0.722, 0.4704], ["As", 0.1533, 0.3626, 0.4285], ["As", 0.382, 0.1191, 0.4306], ["As", 0.1272, 0.8782, 0.4323], ["As", 0.369, 0.6429, 0.4344], ["As", 0.6263, 0.39, 0.4364], ["As", 0.8887, 0.1242, 0.4357], ["As", 0.6332, 0.8756, 0.432], ["As", 0.8924, 0.6112, 0.4313], ["In", 0.006, 0.2528, 0.3848], ["In", 0.2498, 0.9995, 0.3831], ["In", 0.0026, 0.7537, 0.384], ["In", 0.2581, 0.5064, 0.3838], ["In", 0.5056, 0.2572, 0.3856], ["In", 0.758, 0.0081, 0.3851], ["In", 0.5009, 0.7538, 0.3842], ["In", 0.751, 0.5015, 0.3832], ["As", 0.125, 0.125, 0.3357], ["As", 0.375, 0.375, 0.3357], ["As", 0.125, 0.625, 0.3357], ["As", 0.375, 0.875, 0.3357], ["As", 0.625, 0.125, 0.3357], ["As", 0.875, 0.375, 0.3357], ["As", 0.625, 0.625, 0.3357], ["As", 0.875, 0.875, 0.3357], ["In", 0.0, 0.0, 0.2877], ["In", 0.25, 0.25, 0.2877], ["In", 0.0, 0.5, 0.2877], ["In", 0.25, 0.75, 0.2877], ["In", 0.5, 0.0, 0.2877], ["In", 0.75, 0.25, 0.2877], ["In", 0.5, 0.5, 0.2877], ["In", 0.75, 0.75, 0.2877], ["As", 0.125, 0.375, 0.2398], ["As", 0.375, 0.125, 0.2398], ["As", 0.125, 0.875, 0.2398], ["As", 0.375, 0.625, 0.2398], ["As", 0.625, 0.375, 0.2398], ["As", 0.875, 0.125, 0.2398], ["As", 0.625, 0.875, 0.2398], ["As", 0.875, 0.625, 0.2398], ["In", 0.0, 0.25, 0.1918], ["In", 0.25, 0.0, 0.1918], ["In", 0.0, 0.75, 0.1918], ["In", 0.25, 0.5, 0.1918], ["In", 0.5, 0.25, 0.1918], ["In", 0.75, 0.0, 0.1918], ["In", 0.5, 0.75, 0.1918], ["In", 0.75, 0.5, 0.1918], ["As", 0.125, 0.125, 0.1439], ["As", 0.375, 0.375, 0.1439], ["As", 0.125, 0.625, 0.1439], ["As", 0.375, 0.875, 0.1439], ["As", 0.625, 0.125, 0.1439], ["As", 0.875, 0.375, 0.1439], ["As", 0.625, 0.625, 0.1439], ["As", 0.875, 0.875, 0.1439], ["In", 0.9927, 0.0056, 0.093], ["In", 0.2534, 0.2449, 0.0957], ["In", 0.9945, 0.5038, 0.0983], ["In", 0.247, 0.753, 0.0958], ["In", 0.4987, 0.0012, 0.0952], ["In", 0.7494, 0.2484, 0.0934], ["In", 0.5023, 0.4974, 0.0954], ["In", 0.749, 0.7495, 0.0957], ["As", 0.1059, 0.3606, 0.0539], ["As", 0.3852, 0.1346, 0.0427], ["As", 0.1228, 0.8773, 0.0456], ["As", 0.3767, 0.6276, 0.0501], ["As", 0.615, 0.3666, 0.0442], ["As", 0.8717, 0.1293, 0.0408], ["As", 0.6092, 0.8602, 0.0486], ["As", 0.8808, 0.6288, 0.0476], ["In", 0.9925, 0.2808, 0.99], ["In", 0.2846, 0.9763, 0.0038], ["In", 0.0126, 0.7448, 0.9948], ["In", 0.2314, 0.4985, 0.0174], ["In", 0.519, 0.2309, 0.9837], ["In", 0.7223, 0.0004, 0.0046], ["In", 0.4822, 0.7484, 0.9928], ["In", 0.7622, 0.4865, 0.0057], ["O", 0.1291, 0.9069, 0.7901], ["O", 0.8663, 0.1238, 0.8306], ["O", 0.3747, 0.5264, 0.5286], ["O", 0.2979, 0.3445, 0.7916], ["O", 0.3539, 0.6244, 0.6443], ["O", 0.5265, 0.1, 0.5293], ["O", 0.0813, 0.7686, 0.6002], ["O", 0.2633, 0.7418, 0.7511], ["O", 0.7416, 0.67, 0.8814], ["Ti", 0.7978, 0.9126, 0.5554], ["Ti", 0.6146, 0.1626, 0.6537], ["O", 0.2164, 0.9994, 0.9401], ["O", 0.0509, 0.2626, 0.8066], ["O", 0.7182, 0.4014, 0.7279], ["Ti", 0.5429, 0.7973, 0.8436], ["Ti", 0.2986, 0.4194, 0.5574], ["N", 0.0803, 0.7064, 0.8029], ["O", 0.1326, 0.6517, 0.6815], ["Ti", 0.0711, 0.9149, 0.5751], ["Ti", 0.6383, 0.1166, 0.7579], ["Ti", 0.2242, 0.0791, 0.7559], ["O", 0.0434, 0.5955, 0.9032], ["Ti", 0.6959, 0.4476, 0.6754], ["O", 0.8431, 0.3919, 0.8006], ["O", 0.1449, 0.7968, 0.9334], ["Ti", 0.3743, 0.6188, 0.5836], ["Ti", 0.8756, 0.6047, 0.9058], ["Ti", 0.6585, 0.6979, 0.563], ["N", 0.9865, 0.5515, 0.7366], ["O", 0.983, 0.5811, 0.5743], ["O", 0.0922, 0.4741, 0.8241], ["Ti", 0.497, 0.8326, 0.7414], ["Ti", 0.281, 0.8582, 0.9213], ["O", 0.6423, 0.8504, 0.5778], ["Ti", 0.9961, 0.823, 0.7727], ["Ti", 0.2823, 0.6742, 0.6985], ["Ti", 0.7656, 0.6699, 0.8183], ["Ti", 0.1052, 0.4991, 0.6999], ["O", 0.7484, 0.6024, 0.697], ["Ti", 0.3055, 0.3747, 0.9193], ["O", 0.4974, 0.1753, 0.7585], ["O", 0.2784, 0.7206, 0.5587], ["O", 0.552, 0.6348, 0.9528], ["Ti", 0.3091, 0.2308, 0.6688], ["Ti", 0.5582, 0.8897, 0.6247], ["Ti", 0.5361, 0.3377, 0.8945], ["O", 0.8274, 0.4464, 0.6402], ["Ti", 0.7752, 0.3779, 0.9206], ["O", 0.145, 0.4033, 0.5224], ["O", 0.869, 0.7079, 0.7729], ["O", 0.6871, 0.0355, 0.8048], ["O", 0.6227, 0.0153, 0.636], ["O", 0.2496, 0.3738, 0.6527], ["O", 0.8614, 0.8834, 0.8696], ["O", 0.4796, 0.1617, 0.6755], ["O", 0.7818, 0.1682, 0.5996], ["Ti", 0.2245, 0.7599, 0.8039], ["O", 0.9466, 0.9208, 0.5357], ["Ti", 0.1691, 0.342, 0.8205], ["Ti", 0.4308, 0.058, 0.7182], ["Ti", 0.8582, 0.8613, 0.9258], ["O", 0.3459, 0.1943, 0.6145], ["Ti", 0.9004, 0.2535, 0.7986], ["Ti", 0.0689, 0.0329, 0.9309], ["N", 0.3954, 0.4475, 0.6031], ["N", 0.0393, 0.0766, 0.5879], ["N", 0.3745, 0.8635, 0.9667], ["Ti", 0.1696, 0.6472, 0.9289], ["O", 0.0814, 0.3955, 0.9493], ["O", 0.3194, 0.7018, 0.9129], ["Ti", 0.6344, 0.5894, 0.9101], ["O", 0.4475, 0.7034, 0.7115], ["O", 0.6317, 0.6318, 0.5084], ["O", 0.9928, 0.7922, 0.7173], ["Ti", 0.4238, 0.1828, 0.5628], ["O", 0.9307, 0.6809, 0.6562], ["O", 0.1436, 0.6205, 0.9835], ["O", 0.2671, 0.528, 0.7099], ["Ti", 0.1683, 0.9838, 0.8377], ["O", 0.6047, 0.7595, 0.6506], ["O", 0.0865, 0.3445, 0.7117], ["O", 0.4177, 0.2686, 0.9272], ["O", 0.6266, 0.7688, 0.7362], ["N", 0.7601, 0.5327, 0.9408], ["O", 0.9049, 0.2171, 0.7451], ["O", 0.3092, 0.1871, 0.7314], ["N", 0.1526, 0.1932, 0.6537], ["Ti", 0.1862, 0.1272, 0.5983], ["Ti", 0.699, 0.176, 0.8486], ["O", 0.2246, 0.1046, 0.8129], ["Ti", 0.0669, 0.4415, 0.8985], ["O", 0.9361, 0.3638, 0.5029], ["O", 0.7796, 0.7718, 0.531], ["O", 0.0921, 0.0889, 0.731], ["Ti", 0.817, 0.9822, 0.8288], ["O", 0.6264, 0.3172, 0.9412], ["Ti", 0.3851, 0.4739, 0.6592], ["O", 0.7764, 0.2751, 0.8773], ["O", 0.2257, 0.8198, 0.6704], ["O", 0.0498, 0.1641, 0.9497], ["O", 0.6347, 0.4525, 0.8822], ["Ti", 0.1235, 0.6422, 0.5646], ["O", 0.2984, 0.643, 0.8299], ["O", 0.0627, 0.0217, 0.8734], ["Ti", 0.8897, 0.6547, 0.7158], ["O", 0.6882, 0.3065, 0.6522], ["O", 0.8377, 0.9502, 0.608], ["O", 0.2157, 0.9674, 0.6059], ["O", 0.5282, 0.8969, 0.8859], ["O", 0.6796, 0.7971, 0.8226], ["O", 0.6933, 0.558, 0.7976], ["O", 0.2088, 0.5338, 0.5836], ["O", 0.5349, 0.3862, 0.7791], ["Ti", 0.0431, 0.3021, 0.5384], ["O", 0.0206, 0.9287, 0.65], ["O", 0.7032, 0.264, 0.5264], ["N", 0.1632, 0.9071, 0.5301], ["N", 0.3005, 0.093, 0.5456], ["O", 0.4175, 0.4464, 0.8866], ["Ti", 0.9994, 0.5772, 0.7991], ["N", 0.9276, 0.1926, 0.6608], ["O", 0.2334, 0.5195, 0.9029], ["O", 0.1726, 0.2824, 0.5806], ["O", 0.4583, 0.8164, 0.7973], ["O", 0.5587, 0.5175, 0.6729], ["O", 0.8959, 0.6061, 0.8413], ["O", 0.7096, 0.0513, 0.883], ["Ti", 0.3193, 0.9259, 0.6509], ["Ti", 0.5965, 0.6686, 0.6928], ["Ti", 0.8885, 0.5759, 0.6169], ["O", 0.3689, 0.298, 0.5294], ["O", 0.6872, 0.1357, 0.7058], ["O", 0.5106, 0.6583, 0.8669], ["O", 0.4091, 0.3531, 0.7004], ["Ti", 0.3674, 0.5972, 0.8751], ["Ti", 0.669, 0.1504, 0.5555], ["O", 0.4159, 0.9109, 0.6017], ["Ti", 0.8447, 0.2823, 0.6266], ["O", 0.4518, 0.909, 0.6821], ["O", 0.9601, 0.9474, 0.9535], ["Ti", 0.0222, 0.2095, 0.709], ["O", 0.0896, 0.1767, 0.5072], ["N", 0.9046, 0.7211, 0.9427], ["O", 0.5515, 0.9844, 0.7422], ["O", 0.3126, 0.4128, 0.9715], ["O", 0.0464, 0.4728, 0.6492], ["O", 0.8392, 0.3426, 0.9717], ["Ti", 0.1101, 0.333, 0.6322], ["O", 0.56, 0.2271, 0.8586], ["O", 0.5121, 0.6654, 0.5772], ["O", 0.3842, 0.8853, 0.5072], ["O", 0.1852, 0.3289, 0.8781], ["O", 0.756, 0.6233, 0.5953], ["Ti", 0.3069, 0.9421, 0.5529], ["O", 0.7032, 0.2395, 0.7918], ["O", 0.2598, 0.874, 0.8566], ["O", 0.1175, 0.6414, 0.507], ["O", 0.5889, 0.0783, 0.9655], ["Ti", 0.6206, 0.9828, 0.9203], ["Ti", 0.6943, 0.4044, 0.7827], ["Ti", 0.4208, 0.3146, 0.7572], ["N", 0.7194, 0.8976, 0.9488], ["O", 0.332, 0.9768, 0.7505], ["Ti", 0.0671, 0.7862, 0.6604], ["O", 0.9133, 0.4375, 0.8966], ["O", 0.9713, 0.322, 0.5919], ["O", 0.5593, 0.1987, 0.5956], ["Ti", 0.9374, 0.0487, 0.6298], ["O", 0.8982, 0.9275, 0.7861], ["O", 0.3029, 0.0548, 0.6755], ["O", 0.7368, 0.0277, 0.5302]]}, "definitions": "The barrier for holes is the channel's valence edge less the insulator's, and that for electrons is the insulator's conduction edge less the channel's. By our own rule, the glass's valence edge passes over one filled level for every 20 anions, which in oxides usually puts it 0.2 to 0.7 eV under the highest, and with nitrogen can put it further. Its conduction edge passes over up to as many empty levels that are spread over fewer than ten atoms.", "run_times": ["r²SCAN and HSE06 on the channel's crystal in our DFT code (8 atoms): 52 s on 16 vCPUs (AMD EPYC).", "melt, quench and vibrations of the glass with PET-MAD, 6 runs (105 atoms): 2,280 to 2,873 s each on 4 vCPUs (AMD EPYC).", "r²SCAN relaxation of the glass in our DFT code, 6 runs (105 atoms): 161 to 489 s each on 16 vCPUs (AMD EPYC).", "levels of the glass in our DFT code, once with HSE06 and twice with dielectric-dependent PBE0, 6 runs (105 atoms): 326 to 529 s each on 16 vCPUs (AMD EPYC, Intel Xeon).", "melt and quench of the insulator on the channel with PET-MAD, 10 runs (259 atoms): 923 to 1,930 s each on 16 vCPUs (AMD EPYC).", "r²SCAN relaxation of the stack in our DFT code, 10 runs (259 atoms): 457 to 975 s each on 16 vCPUs (Intel Xeon)."]}